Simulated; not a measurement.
{"formula": "TiSi", "space_group": "Pnma", "property": "core-level binding energy in X-ray photoemission", "of": {"line": "Si 2p3/2"}, "method": {"name": "HSE06 without the valence electrons' spin–orbit coupling, with a core electron lifted to the Fermi level on one atom in a supercell of 32 atoms, and the valence electrons relaxed (ΔSCF)", "program": "dft", "known_error": "In our tests without moments, this calculation in HSE06 missed 25 measured lines of B to Ti by 0.45 eV on average, mostly on the low side."}, "notes": ["The energies are the calculation's own, with no measured line to set their scale. In the supercell, the DFT code's search for a lower state of the electrons was off. Satellites, vibrations and surfaces are left out."], "structure": {"cell": {"a": 6.508, "b": 3.631, "c": 4.99}, "sites": [["Ti", "4c", 0.1759, 0.25, 0.1284], ["Si", "4c", 0.044, 0.25, 0.6448]], "relaxed_in": "r²SCAN", "starting_structure": "a calculated one from the Materials Project"}, "values": {"binding_energy_from_the_fermi_level_eV": 98.98, "counted_from": "the Fermi level"}, "ground_state": {"method": "r²SCAN", "program": "dft", "energy_above_hull_meV_per_atom": 0, "magnetic_order": "none"}, "notes_on_the_results": {"notes": ["The same calculation in plain r²SCAN gives 100.57 eV. Part of that difference is the core's own, and alike in all of the element's crystals."]}, "run_times": {"this_property": ["HSE06 single point (8 atoms, 256 k-points): 76 s on 16 vCPUs (AMD EPYC).", "HSE06 ΔSCF core-level binding energy from a ground state and a spin-polarised core-hole run (32 atoms, 4×4×4 k-mesh): 24 min on 32 vCPUs (AMD EPYC).", "r²SCAN single point (8 atoms, 256 k-points): 17 s on 4 vCPUs (Intel Xeon).", "r²SCAN ΔSCF core-level binding energy from a ground state and a spin-polarised core-hole run (32 atoms, 4×4×4 k-mesh): 68 s on 16 vCPUs (AMD EPYC).", "Together these used 13 vCPU-hours."]}}